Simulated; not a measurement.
{"formula": "InSiTe3", "space_group": "P-31m", "property": "point defect", "of": {"defect": "As on Te's site"}, "method": {"name": "HSE06 supercell at one k-point, with the atoms held where r²SCAN+rVV10 left them after a search in PBEsol, and corrected for its size", "program": "VASP 6.6.1, with our DFT code for the band gap and the permittivities, and pydefect 0.10.1 for the correction", "known_error": "Only two deep acceptors' levels were checked, which were 0.06 and 0.13 eV deeper than measured."}, "notes": ["Charges from +1 to −1 were calculated, in a supercell of 50 atoms whose images lie 10.1 Å apart. There, at one mean-value k-point, away from Γ, VASP relaxed six defect structures with PBEsol, and then, with r²SCAN+rVV10, the best at each charge that the defect held. A relaxation stops, often at its first step in the second functional, once it is predicted to gain under 4 meV more in the first or 8 meV in the second, and that gain is counted. One that runs out of steps may have up to 50 meV left. The size correction (after Kumagai and Oba) uses a static permittivity of 9 to 21 by axis.", "Only the nearest neighbours are listed, so longer bonds may be left out.", "The remaining notes are on the crystal's structure and ground state.", "Without spin–orbit coupling, a narrow gap in r²SCAN+rVV10 of a compound of Sb, Te, Hg or Tl can be too wide as well as too narrow.", "With spin–orbit coupling a gap in r²SCAN+rVV10 is usually too narrow, so it needn't be nearer the real one than the gap without."], "caution": "Some of these results are doubtful; see the notes after them.", "structure": {"cell": {"a": 7.076, "c": 7.212}, "sites": [["In", "2c", "1/3", "2/3", 0], ["Si", "2e", 0, 0, 0.1602], ["Te", "6k", 0.3389, 0, 0.2627]], "relaxed_in": "r²SCAN+rVV10", "starting_structure": "a calculated one from the Materials Project"}, "values": {"host_band_gap_eV": 0.95, "stable_charges": [0, -1], "transition_levels": [{"charges": "0/-1", "above_valence_band_eV": null, "below_conduction_band_eV": null}]}, "ground_state": {"method": "r²SCAN+rVV10", "program": "our DFT code", "energy_above_hull_meV_per_atom": 0, "magnetic_order": "none"}, "notes_on_the_results": {"notes": ["VASP then ran HSE06 on three of the defect's structures and on the perfect cell, with the atoms held. Those are the states that were stable in r²SCAN or might become so, and the hybrid hasn't tested any other charge. The valence-band top is the perfect cell's highest level, moved by r²SCAN's step from its k-point to the true top, and the gap of 1.0 eV is HSE06's by our DFT code. These values leave out spin–orbit coupling, which narrows the ground state's gap by 0.10 eV.", "A carrier is widely spread in the hybrid. In so small a cell its exchange with itself and the size correction then make its level too deep, so that isn't settled. In our tests such acceptors came out 0.15 to 0.35 eV deeper than measured.", "As the Fermi level rises through the gap, the defect's charge goes from 0 to −1. (0/−1) isn't settled, and came out 0.03 eV above the valence-band top and 0.93 eV below the conduction-band bottom. No positive state was found to be stable in the gap (though the crossing (+1/0) lies only 0.21 eV inside the valence band).", "Counting from the valence-band top, the study from r²SCAN+rVV10's energies, in the same gap, has (0/−1) shallow, about 0.022 eV from the valence-band top by a hydrogen-like model.", "At a charge of −1, it has 1 Si at 2.34 Å and 2 In at 2.73 Å, where Te had 1 Si at 2.51 Å and 2 In at 3.01 Å. At a charge of 0, with one unpaired electron, it has 1 Si at 2.35 Å and 2 In at 2.74 to 2.77 Å, where Te had 1 Si at 2.51 Å and 2 In at 3.01 Å.", "At a charge of 0 a carrier has a wide orbital, which in so small a cell gains up to 0.08 eV too much by exchange with itself, so it may be bound that much less."]}, "run_times": {"this_property": ["Our DFT code, r²SCAN single point, 2 runs (10 atoms): 5 s (4×4×4 k-mesh) and 7 s (150 k-points) on 4 vCPUs (AMD EPYC).", "Our DFT code, r²SCAN single point with band energies (10 atoms, 81 k-points, bands at 66 k-points): 5 s on 16 vCPUs (AMD EPYC).", "Our DFT code, r²SCAN single point with band energies, 4 runs (10 atoms): from 6 s (4×4×4 k-mesh, bands at 4 k-points) to 8 s (81 k-points, bands at 33 k-points) on 4 vCPUs (AMD EPYC), summing to 29 s.", "Our DFT code, HSE06 single point with band energies (10 atoms, 4×4×4 k-mesh, bands at 3 k-points): 86 s on 16 vCPUs (AMD EPYC).", "Our DFT code, r²SCAN DFPT Γ-point phonons, permittivity and Born charges with their ground state (10 atoms, 81 k-points, 192-point k-mesh for the density and further k-points of its own for the field's response): 76 s on 16 vCPUs (AMD EPYC).", "pydefect, finite-size charge corrections, 8 runs: 2 to 3 s each on 4 vCPUs (AMD EPYC), summing to 23 s.", "Its runs, timed or not, include those on the perfect crystal, and the semilocal search for the defect's structures."]}}